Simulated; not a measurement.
{"series": "Knocking atoms off bare Si(100), with buckled dimers (p(2×2)), then modified (added Cl: 8 in the cell, or 6.8 per nm²), along the normal", "what_changes": "the kicked atoms", "about": "These values are gathered from the members' own records, and the series may have further members that aren't given here. A pair of members is compared in the methods that have both. The methods disagree on it if two put it in opposite orders, each by more than any stated margin, and it's otherwise too close to tell if one is within that margin. Signs are counted likewise. A percentage is null where the mean size is within the margin. Agreement between methods doesn't show that they're right.", "quantities": [{"quantity": "the least kick that takes it off, in eV", "methods_and_checks": ["Molecular dynamics in r²SCAN in VASP, on few k-points, with each threshold found to within 3%. Where surfaces are compared, each has one site, chosen for its few bonds to the host, and beside a foreign atom if any is. It needn't be the easiest site. A group's atoms all get the same velocity, and the threshold for a recoil of just one of them could be quite different. A sample was searched again in other functionals. Three thresholds in r²SCAN were checked against electron-beam damage. A threshold's largest part is the energy to free an atom, which was checked by 24 elements' cohesive energies, without zero-point or spin–orbit terms. In r²SCAN those are a mean of 0.36 eV (6%) off, and the differences between elements 0.51 eV (25%), of which 94% have the right sign. The three thresholds meet the marks that were set beforehand, but those differences miss theirs, of 20%, so a comparison between elemental solids is rough."], "members": [{"member": "Cl from atom 72, with 1 bond to Si", "r²SCAN": 5.02}, {"member": "SiCl from atom 64, with 3 bonds to Si", "r²SCAN": 9.3}]}, {"quantity": "the frozen removal energy, in eV", "methods_and_checks": ["In VASP, on few k-points. The energy to take the kicked atoms far away with every atom frozen, theirs and the slab's, as single points on the r²SCAN structure. The slab and the free atoms are each neutral, and each the lowest that a few starting spins led to. The other methods start from r²SCAN's electronic states, and only rVV10 has long-range dispersion. Nothing relaxes, so it's more than a desorption energy. It can't be measured."], "members": [{"member": "Cl from atom 72, with 1 bond to Si", "r²SCAN": 4.07, "r²SCAN+rVV10": 4.19, "PBEsol": 4.33, "RPBE": 3.78, "HSE06": 4.06}, {"member": "SiCl from atom 64, with 3 bonds to Si", "r²SCAN": 6.24, "r²SCAN+rVV10": 6.5, "PBEsol": 6.16, "RPBE": 5.38, "HSE06": 6.27}], "agreement": {"margin": 0.1, "all methods": {"on_each_member's_sign": {"agree": 2, "disagree": 0}, "on_each_pair's_order": {"agree": 1, "disagree": 0}}, "r²SCAN+rVV10 against r²SCAN": {"on_each_member's_sign": {"agree": 2, "disagree": 0}, "on_each_pair's_order": {"agree": 1, "disagree": 0}, "mean_difference": 0.19, "mean_absolute_difference_as_percent_of_the_mean_size": 3.7, "mean_absolute_difference_in_changes_between_members_as_percent_of_their_mean_size": 6.5}, "PBEsol against r²SCAN": {"on_each_member's_sign": {"agree": 2, "disagree": 0}, "on_each_pair's_order": {"agree": 1, "disagree": 0}, "mean_difference": 0.09, "mean_absolute_difference_as_percent_of_the_mean_size": 3.3, "mean_absolute_difference_in_changes_between_members_as_percent_of_their_mean_size": 15.7}, "RPBE against r²SCAN": {"on_each_member's_sign": {"agree": 2, "disagree": 0}, "on_each_pair's_order": {"agree": 1, "disagree": 0}, "mean_difference": -0.575, "mean_absolute_difference_as_percent_of_the_mean_size": 11.2, "mean_absolute_difference_in_changes_between_members_as_percent_of_their_mean_size": 26.3}, "HSE06 against r²SCAN": {"on_each_member's_sign": {"agree": 2, "disagree": 0}, "on_each_pair's_order": {"agree": 1, "disagree": 0}, "mean_difference": 0.01, "mean_absolute_difference_as_percent_of_the_mean_size": 0.4, "mean_absolute_difference_in_changes_between_members_as_percent_of_their_mean_size": 1.8}}}]}